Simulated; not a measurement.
{"formula": "Ca3SnO", "space_group": "Pm-3m", "property": "point defect", "of": {"defect": "N on Sn's site"}, "method": {"name": "DD-RSH-CAM supercell at one k-point, with the atoms held where r²SCAN left them after a search in PBEsol, and corrected for its size", "program": "VASP 6.6.1, with our DFT code for the band gap and the permittivities, and pydefect 0.10.1 for the correction", "known_error": "Seventeen donors' levels were 0.19 eV from measured ones on average, but the six deeper than 0.1 eV were 0.4 off and the worst 1.7."}, "notes": ["Charges from +1 to −1 were calculated, in a supercell of 50 atoms whose images lie 10.8 Å apart. There, at one mean-value k-point, away from Γ, VASP relaxed eight defect structures with PBEsol, and then, with r²SCAN, the best at each charge that the defect held. A relaxation stops, often at its first step in the second functional, once it is predicted to gain under 4 meV more in the first or 8 meV in the second, and that gain is counted. One that runs out of steps may have up to 50 meV left. The size correction (after Kumagai and Oba) uses a static permittivity of 26, from our DFT code's perturbation theory with r²SCAN. That functional gives this crystal a direct gap of only 0.14 eV, so the permittivity is a rough one, from a coarse k-mesh that avoids the points of high symmetry.", "The values leave out spin–orbit coupling.", "The remaining notes are on the crystal's structure and ground state.", "With spin–orbit coupling a gap in r²SCAN is usually too narrow, so it needn't be nearer the real one than the gap without."], "caution": "Some of these results are doubtful; see the notes after them.", "values": {"host_band_gap_eV": 0.19, "stable_charges": [1, 0], "transition_levels": [{"charges": "+1/0", "above_valence_band_eV": 0.19, "below_conduction_band_eV": 0.0, "kind": "shallow donor"}]}, "structure": {"cell": {"a": 4.817}, "sites": [["Ca", "3c", 0, 0.5, 0.5], ["Sn", "1a", 0, 0, 0], ["O", "1b", 0.5, 0.5, 0.5]], "relaxed_in": "r²SCAN", "starting_structure": "a measured one from the Crystallography Open Database"}, "ground_state": {"method": "r²SCAN", "program": "our DFT code", "energy_above_hull_meV_per_atom": 0, "magnetic_order": "none"}, "notes_on_the_results": {"notes": ["VASP then ran DD-RSH-CAM on two of the defect's structures and on the perfect cell, with the atoms held. Those are the states that were stable in r²SCAN or might become so, and the hybrid hasn't tested any other charge. The valence-band top is the perfect cell's highest level, moved by r²SCAN's step from its k-point to the true top, and the gap of 0.2 eV is DD-RSH-CAM's by our DFT code. DD-RSH-CAM's share of exact exchange falls from 100% at short range to 5% at long range, which is the inverse of the crystal's electronic permittivity, and is half way between at 0.4 Å.", "As the Fermi level rises through the gap, the defect's charge goes from +1 to 0. (+1/0) is shallow: no deeper state of its electron was found, and a hydrogen-like model with a calculated band mass of 0.14 free-electron masses binds it by under 0.01 eV. No negative state was found to be stable in the gap.", "Counting from the valence-band top, the study from r²SCAN's energies, in HSE06's gap of 0.4 eV, has (+1/0) at 0.27 eV. That puts (+1/0) 0.10 eV below HSE06's conduction-band bottom.", "At a charge of +1, it has 4 Ca at 2.41 Å, where Sn had 12 Ca at 3.41 Å (of which 8 Ca are now 3.72 to 4.66 Å away), and lies 1.4 Å off the site.", "At a charge of −1 the extra electrons spread widely from each of the search's usual starting structures that settled in PBEsol, whose conduction band lies too low. So three distorted starting structures were relaxed again at a k-point where that band lies 0.33 eV higher. None gave a settled structure with those electrons localised in the gap. A DX centre isn't ruled out.", "With so narrow a gap in r²SCAN the bands are far from parabolic, so the band mass is rough, and so is a shallow level's depth. Only the nearest neighbours are listed, so longer bonds may be left out.", "A shallow level's depth isn't the hybrid's own, since the model takes its mass and permittivity from the study in r²SCAN. In our tests on nine oxides of Zn, Cd or main-group metals, DD-RSH-CAM's gap was always wider than the measured one, by 0.7 eV on average. So this gap may be too wide, and levels may lie nearer one edge or both than is given.", "The remaining notes are on the crystal's structure and ground state.", "In r²SCAN, a gap as narrow as this crystal's is often half the real one, or less."]}, "run_times": {"this_property": ["Our DFT code, r²SCAN DFPT permittivity and Born charges with their ground state, 2 runs (5 atoms): 31 s (5×5×5 k-mesh) and 4.3 min (500 k-points, 1,960-point non-uniform k-mesh for the field's response in a reduced basis) on 4 vCPUs (AMD EPYC).", "Our DFT code, RPA@r²SCAN dielectric matrix at one q-point with its ground state (5 atoms, 4 k-points, 1,003 empty bands, 150 eV screening cutoff): 6 s on 16 vCPUs (AMD EPYC).", "Our DFT code, DD-RSH-CAM single point (5 atoms, 128 k-points): 13 s on 16 vCPUs (AMD EPYC).", "Our DFT code, DD-RSH-CAM's screened stand-in single point with band energies, 4 runs (5 atoms, 128 k-points, bands at 2 k-points): 20 to 22 s each on 16 vCPUs (AMD EPYC), summing to 86 s.", "Our DFT code, HSE06 single point (5 atoms, 128 k-points): 9 s on 16 vCPUs (AMD EPYC).", "Our DFT code, HSE06 single point with band energies, 4 runs (5 atoms, 128 k-points, bands at 2 k-points): 16 to 19 s each on 16 vCPUs (AMD EPYC), summing to 69 s.", "Our DFT code, r²SCAN single point with band energies (5 atoms, 256 k-points, bands at 4 k-points): 5 s on 4 vCPUs (AMD EPYC).", "Our DFT code, r²SCAN DFPT Γ-point phonons with their ground state (5 atoms, 5×5×5 k-mesh): 1.7 min on 4 vCPUs (AMD EPYC).", "pydefect, finite-size charge corrections, 8 runs: 2 to 3 s each on 4 vCPUs (AMD EPYC), summing to 19 s.", "Its runs, timed or not, include those on the perfect crystal, and the semilocal search for the defect's structures."]}}